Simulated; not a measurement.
{"formula": "Y2IrGa3", "space_group": "Cm", "property": "electric field gradients and quadrupole couplings", "method": {"name": "r²SCAN", "program": "dft", "known_error": "These runs use's own PAW data, which differ from the ground state's."}, "notes": ["The gradients are for atoms at rest. Vzz is the tensor's principal value of largest size. A coupling is the size of eQVzz/h, for the isotope's tabulated quadrupole moment Q (Stone, IAEA, INDC(NDS)-0833, 2021). A site's number counts its element's sites in the structure's order.", "Spin–orbit coupling is left out, which can move the gradients at and beside Ir. In our tests it moved some heavy elements' by next to nothing, and Bi's in Bi₂Se₃ by over half."], "caution": "Some of these results are doubtful; see the notes after them.", "structure": {"cell": {"a": 10.404, "b": 4.275, "c": 7.104, "beta": 131.51}, "sites": [["Y", "2a", 0, 0, 0], ["Y", "2a", 0.0975, 0, 0.6061], ["Ir", "2a", 0.3885, 0, 0.6092], ["Ga", "2a", 0.3805, 0, 0.2163], ["Ga", "2a", 0.7039, 0, 0.0017], ["Ga", "2a", 0.7186, 0, 0.4175]], "relaxed_in": "r²SCAN", "starting_structure": "a calculated one from the Alexandria database"}, "values": {"sites": {"Y1": {"Vzz_1e21_V_per_m2": 4.55, "asymmetry": 0.38}, "Y2": {"Vzz_1e21_V_per_m2": -7.8, "asymmetry": 0.94}, "Ir": {"Vzz_1e21_V_per_m2": 8.63, "asymmetry": 0.48, "Vzz_axis": "towards a neighbouring Ga", "isotope": "191Ir", "quadrupole_coupling_size_MHz": 170, "highest_NQR_line_MHz": 88.4}, "Ga1": {"Vzz_1e21_V_per_m2": -2.95, "asymmetry": 0.47, "isotope": "69Ga", "quadrupole_coupling_size_MHz": 12.2, "highest_NQR_line_MHz": 6.32}, "Ga2": {"Vzz_1e21_V_per_m2": 4.71, "asymmetry": 0.97, "isotope": "69Ga", "quadrupole_coupling_size_MHz": 19.5, "highest_NQR_line_MHz": 11.1}, "Ga3": {"Vzz_1e21_V_per_m2": 8.47, "asymmetry": 0.92, "isotope": "69Ga", "quadrupole_coupling_size_MHz": 35.0, "highest_NQR_line_MHz": 19.8}}}, "ground_state": {"method": "r²SCAN", "program": "dft", "energy_above_hull_meV_per_atom": 36, "magnetic_order": "none"}, "notes_on_the_results": {"notes": ["By Löwdin's projections in the DFT code, Ir's d orbitals hold 8.11 electrons, and dxy + dx²−y² − (dxz + dyz)/2 − dz² is 0.00, with z along the axis of Vzz. These counts move charge from anions to cations, so they compare only between sites with like neighbours, and to about 0.03 electron. A positive imbalance makes Vzz more positive, but uneven p orbitals, which aren't counted, often outweigh it.", "The gradient at Ir is less sure than the known error says.", "At Y1, Y2, Ga1, Ga2 and Ga3, a coarser mesh of k-points may change the gradient by up to a quarter, or by 0.04 × 10²¹ V/m² where it is small.", "Where the asymmetry is near 1, Vzz's sign and axis say little."]}, "run_times": {"this_property": ["r²SCAN single point with electric field gradients (6 atoms, 3,456 k-points): 97 s on 4 vCPUs (Intel Xeon).", "r²SCAN single point with electric field gradients on a coarser k-mesh as a check (6 atoms, 1,728 k-points): 2.4 min on 4 vCPUs (Intel Xeon).", "r²SCAN single point (6 atoms, 768 k-points): 67 s on 4 vCPUs (AMD EPYC).", "Together these used 20 vCPU-minutes."]}}